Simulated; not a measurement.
{"title": "On chlorinated monoclinic HfO₂(-111), with 9.2 Cl per nm², one Hf atom takes 1 hfac in exchange for the surface's halide", "sort": "ligand exchange", "process": "A model of a step in thermal atomic layer etching. Materials and reagents are varied systematically, so this pair needn't be a known or workable etch.", "surface": "chlorinated monoclinic HfO₂(-111), with 9.2 Cl per nm². The reacting atom is one of the top Hf atoms, chosen for its bonds to Cl. As prepared it has 4 O and 3 Cl as neighbours, of which no Cl is terminal. But the starting surface here is a rebuilt form that a search found, 0.76 eV below the prepared one in r²SCAN+rVV10, in which the Hf atom has already come out onto the surface, 3.2 Å from its site, and has 5 Cl and 1 O as neighbours. Some O and Cl have also changed sites.", "notation": "Each energy is that of its equation's right side less the left, so it's negative where energy is released. What isn't in square brackets is a gas. hfac is hexafluoroacetylacetonate.", "series": [{"series": "On chlorides, heavier halides and chlorinated surfaces, a metal atom takes 1 hfac in exchange for the surface's halide", "what_changes": "the surface", "here": "chlorinated monoclinic HfO₂(-111), with 9.2 Cl per nm²"}, {"series": "On surfaces of HfO₂ that end in a halide, a metal atom takes 1 hfac in exchange for the surface's halide", "what_changes": "the face or the site", "here": "chlorinated monoclinic HfO₂(-111), with 9.2 Cl per nm²"}, {"series": "On chlorinated monoclinic HfO₂(-111), with 9.2 Cl per nm², one Hf atom takes 1 of an anionic ligand in exchange for the surface's halide", "what_changes": "the ligand", "here": "hfac"}, {"series": "On chlorinated monoclinic HfO₂(-111), with 9.2 Cl per nm², one Hf atom takes one hfac after another", "what_changes": "their number", "here": 1}], "method": {"slab": "The slab was cut from the bulk crystal, with 3 trilayers, of which the lowest is held. Some of the top layer's O were each exchanged for two Cl, at places that were sought with the learned potential PET-MAD and ranked in r²SCAN+rVV10. Its back has the same ending, which is held too. For this record DFT relaxed all but the 42 held atoms of the slab's 120 (Hf₃₆O₆₀Cl₂₄), in a periodic cell of 11.87 by 12.09 Å at 114° (1.31 nm²) that is 30 Å high.", "dft": "Plane-wave PAW DFT in our DFT code, with a cutoff of 570 eV (around which the plane waves fade out), the Γ point alone, Gaussian smearing of 0.02 eV and a dipole correction. Each gas is one molecule in a box, at the same cutoff. Structures were converged on r²SCAN+rVV10's own forces, to 0.03 eV/Å unless a doubt says otherwise, by our optimiser, in which a learned potential only chooses the next point. Each energy is then a single point with a search for lower electronic states, magnetic ones included. The values in HSE06-D3(BJ), rev-vdW-DF2, RPBE and ωB97M-V are such single points on r²SCAN+rVV10's structures, and not those methods' own minima or saddles. RPBE has no dispersion term, so can put a state that dispersion binds, as it does a large adsorbed molecule, far too high.", "search": "Each changed surface was searched with the potential PET-MAD-S 1.6, learned from r²SCAN without spin, with D3(BJ) added, in 288 to 528 relaxations from random starts, short hot dynamics, ligands placed anew and hops of anions. Only forms in which every ligand is whole and bonded to the reacting atom, and no other metal atom has moved by over 1.6 Å, were counted. Those counts include a deeper search, from new starts and with more moves of anions, for the starting surface, the surface with 1 hfac on its Hf atom and 1 Cl fewer and the surface without its Hf atom and 4 Cl. The prepared surface stays the start unless DFT puts another form over 0.1 eV lower. The vacancy was also searched without the limit on moves, which gained 0.1 eV at most. More starts were then made from these states' forms and their relatives' (with other ligands, or more or fewer, on this slab or a like one), and most were first relaxed and ranked with a second learned potential. Such a start led DFT to the given form of [the starting surface] and [the surface with 1 hfac on its Hf atom and 1 Cl fewer]. This record's counts and times leave out that ranking, and the starts that weren't kept. Molecules' shapes and spins were searched with the learned potential OrbMol-v2. DFT relaxed the lowest one or few of each, and its own lowest is given. A lower form may exist."}, "known_errors": ["This sort missed our check against the temperatures at which chlorosilanes and TiCl₄ begin to etch fluoride powders, which tests only an order. Over 17 cases, the energy of an atom's whole removal from one flat face in r²SCAN+rVV10 put 28 of 38 like pairs (74%) in the measured order, where the mark was 75% and chance gives 50%. Those cases rest on seven slabs, and no other ligand or sort of surface was tested.", "A search with twice the effort and another seed led DFT to a form of one of the changed surfaces over 0.1 eV lower in 11 of 46 repeated cases (by up to 1.33 eV). Those repeats were made without any deeper search. On halides, slabs with 1.5 to 2.1 times the atoms changed 12 cases' energies by 0.076 eV on average (2.1% of their mean size), and by at most 0.22. VASP, on the same structures and where it found the same total moments, changed 26 cases' energies by 0.035 eV on average (1.3% of their mean size), and by at most 0.18. A finer k-mesh changed 24 cases' energies by 0.007 eV on average (0.2% of their mean size), and by at most 0.08.", "With two or more ligands on the atom, one search alone can miss a far lower form. ", "Molecules and crystals passed our check of the changes between like cases, against measured or tabulated enthalpies, which include the vibrations that these energies lack. r²SCAN+rVV10's mean errors, with their shares of the enthalpies' mean size, were 0.17 eV (5%) for 19 sublimations of halides, 0.10 eV (9%) for 13 gaseous dimers and adducts, 0.31 eV (33%) for 9 gas reactions that each exchange two to four F for Cl (half of it from InF₃ alone) and 0.33 eV (35%) for 4 reactions that form gaseous acetylacetonates. In the first two groups its values mostly lie above the enthalpies. On r²SCAN+rVV10's structures the four shares were 4, 8, 50 and 52% in HSE06-D3(BJ); 11, 10, 39 and 46% in rev-vdW-DF2; 43, 42, 41 and 53% in RPBE; 4, 5, 35 and 24% in ωB97M-V.", "Energies are electronic ones, extrapolated to no smearing, with no zero-point, thermal or entropy terms and no spin–orbit coupling. They hold for this slab and coverage, and the slab's size wasn't varied for this case.", "These are differences between minima. No barrier was calculated, nor any decomposition of the ligands, and each gas is the one written molecule, though some would condense or form larger ones."], "doubts": ["Its Cl are crowded, as close as about 3 Å, so taking one off also releases strain."], "values": [{"quantity": "energy to take up the last ligand from its acid", "definition": "[the starting surface] + Hhfac → [the surface with 1 hfac on its Hf atom and 1 Cl fewer] + HCl", "eV": {"r²SCAN+rVV10": -0.31, "HSE06-D3(BJ)": -0.16, "rev-vdW-DF2": -0.18, "RPBE": 0.41, "ωB97M-V": -0.42}, "agreement": "The 4 methods with dispersion agree on the sign, and span 0.26 eV, or 84% of r²SCAN+rVV10's value. RPBE, without dispersion, has the opposite sign to r²SCAN+rVV10."}, {"quantity": "energy for the atom to leave with its ligands", "definition": "[the surface with 1 hfac on its Hf atom and 1 Cl fewer] → [the surface without its Hf atom and 4 Cl] + HfCl₃(hfac)", "eV": {"r²SCAN+rVV10": 2.36, "HSE06-D3(BJ)": 2.53, "rev-vdW-DF2": 1.89, "ωB97M-V": 2.65}}, {"quantity": "energy for the atom to leave as its plain halide", "definition": "[the starting surface] → [the surface without its Hf atom and 4 Cl] + HfCl₄", "eV": {"r²SCAN+rVV10": 2.27, "HSE06-D3(BJ)": 2.53, "rev-vdW-DF2": 1.85, "RPBE": 0.02, "ωB97M-V": 2.51}, "agreement": "The 4 methods with dispersion agree on the sign, and span 0.68 eV, or 30% of r²SCAN+rVV10's value."}, {"quantity": "energy of the whole removal from this site", "definition": "[the starting surface] + Hhfac → [the surface without its Hf atom and 4 Cl] + HfCl₃(hfac) + HCl", "eV": {"r²SCAN+rVV10": 2.05, "HSE06-D3(BJ)": 2.37, "rev-vdW-DF2": 1.7, "ωB97M-V": 2.23}}], "notes": ["Around the vacancy, 1 of the surface's own O has changed site. That state's energy includes this, on which the methods can differ much."], "states": {"about": "All of these are r²SCAN+rVV10's, unless a key names another method. An atom's number is its place in the cell, and a bonded neighbour is any atom within about 1.3 times the sum of the covalent radii. A slab's gap and edges are those of the whole thin slab at its k-points, surface states and underside included, so they aren't the material's own. Where a molecule has no bound empty level, its LUMO is a state of its box. The dipole is the whole cell's, and is positive where its positive end is on top. Numbers differ from state to state. Positions are those of the reacting atom, its ligands and their bonded neighbours, or of the atoms around a vacancy, with the vacuum along +z.", "each": [{"state": "the starting surface", "formula": "Hf₃₆O₆₀Cl₂₄", "other_starts_relaxed_by_dft_lie_higher_by_eV": [0.72, 0.72, 0.75, 0.76], "bonded_neighbours_Å": {"Hf107": "O104 2.06, Cl109 2.29, Cl110 2.34, Cl120 2.50, Cl114 2.52, Cl116 2.86"}, "bonds_that_tie_it_to_the_surface_Å": {"Hf107": [2.06, 2.5, 2.52, 2.86]}, "bader_charges_e": {"Hf107": 2.5}, "gap_eV": {"r²SCAN+rVV10": 3.55, "HSE06-D3(BJ)": 4.51}, "band_edges_from_the_vacuum_eV": {"r²SCAN+rVV10": {"highest_filled": -7.9, "lowest_empty": -4.36}, "HSE06-D3(BJ)": {"highest_filled": -8.5, "lowest_empty": -4.0}}, "dipole_e_Å": -0.1, "positions_Å": "O104 6.71 9.08 15.71; Hf107 6.29 8.54 17.65; Cl109 7.94 8.76 19.23; Cl110 4.61 7.65 19.00; Cl114 7.03 6.25 16.92; Cl116 3.93 8.69 16.04; Cl120 5.54 10.93 17.63"}, {"state": "the surface with 1 hfac on its Hf atom and 1 Cl fewer", "formula": "Hf₃₆C₅HO₆₂Cl₂₃F₆", "other_starts_relaxed_by_dft_lie_higher_by_eV": [0.24, 0.24, 0.24, 1.39, 1.46, 1.79, 1.87], "bonded_neighbours_Å": {"Hf107": "O104 2.05, O120 2.09, O132 2.13, Cl109 2.33, Cl119 2.56, Cl113 2.81, Cl114 2.84"}, "bonds_that_tie_it_to_the_surface_Å": {"Hf107": [2.05, 2.56, 2.81, 2.84]}, "ligands'_bonds_to_metal_atoms_Å": ["hfac: O120–Hf107 2.09, O132–Hf107 2.13"], "rise_from_its_starting_place_Å": 0.18, "bader_charges_e": {"Hf107": 2.62, "O120": -1.22, "O132": -1.22, "sum over the ligands": -0.69}, "gap_eV": {"r²SCAN+rVV10": 2.91, "HSE06-D3(BJ)": 3.83}, "band_edges_from_the_vacuum_eV": {"r²SCAN+rVV10": {"highest_filled": -7.44, "lowest_empty": -4.54}, "HSE06-D3(BJ)": {"highest_filled": -8.03, "lowest_empty": -4.21}}, "positions_Å": "O104 6.76 9.14 15.79; Hf107 6.85 8.95 17.83; Cl109 5.13 8.01 19.09; Cl113 7.02 6.33 16.83; Cl114 9.07 10.52 17.00; Cl119 5.45 11.07 17.52; O120 8.30 7.88 18.88; C121 8.98 8.02 19.93; C122 9.67 6.77 20.49; F123 9.45 5.71 19.73; F124 10.98 6.96 20.62; F125 9.17 6.52 21.71; C126 9.09 9.20 20.66; C127 8.26 10.26 20.32; C128 8.34 11.58 21.10; F129 9.28 11.55 22.05; F130 7.16 11.84 21.68; F131 8.63 12.58 20.26; O132 7.39 10.27 19.41; H133 9.75 9.26 21.51"}, {"state": "Hhfac", "formula": "C₅H₂O₂F₆", "bonded_neighbours_Å": {"H1": "O14 1.01"}, "bader_charges_e": {"H1": 0.65, "O14": -1.16}}, {"state": "HCl", "formula": "HCl", "bonded_neighbours_Å": {"H1": "Cl2 1.28"}, "bader_charges_e": {"H1": 0.29, "Cl2": -0.29}}, {"state": "the surface without its Hf atom and 4 Cl", "formula": "Hf₃₅O₆₀Cl₂₀", "other_starts_relaxed_by_dft_lie_higher_by_eV": [0.0, 0.34, 0.34, 0.5], "bonded_neighbours_Å": {"Cl115": "Hf94 2.48, Hf101 2.60", "O104": "Hf88 1.93, Hf101 1.98", "Hf101": "O104 1.98, O98 1.98, O77 2.00, O93 2.15, O87 2.29, Cl115 2.60", "Hf94": "O99 2.06, O85 2.11, O82 2.12, O93 2.16, O73 2.22, Cl115 2.48, Cl111 2.68", "Cl108": "Hf59 2.53, Hf89 2.55", "Cl109": "Hf95 2.54, Hf100 2.62", "Hf89": "O105 2.04, O80 2.05, O85 2.20, O83 2.25, O71 2.34, Cl114 2.38, Cl108 2.55", "Hf88": "O104 1.93, O84 2.08, O92 2.14, O79 2.20, O72 2.24, O87 2.26, Cl113 2.69"}, "gap_eV": {"r²SCAN+rVV10": 3.48, "HSE06-D3(BJ)": 4.45}, "dipole_e_Å": 0.34, "positions_Å": "Hf88 2.24 9.04 14.48; Hf89 7.80 5.41 14.71; Hf94 8.46 9.37 14.71; Hf101 5.12 10.62 14.81; O104 3.85 9.27 15.52; Cl108 5.81 6.82 13.96; Cl109 3.71 5.14 16.27; Cl115 6.57 9.03 16.29"}, {"state": "HfCl₃(hfac)", "formula": "HfC₅HO₂Cl₃F₆", "other_starts_relaxed_by_dft_lie_higher_by_eV": [0.0], "bonded_neighbours_Å": {"Hf1": "O5 2.08, O17 2.16, Cl4 2.32, Cl2 2.32, Cl3 2.33"}, "bader_charges_e": {"Hf1": 2.52, "Cl2": -0.6, "Cl3": -0.62, "Cl4": -0.6, "O5": -1.23, "O17": -1.22}, "homo_lumo_gap_eV": {"r²SCAN+rVV10": 3.25, "HSE06-D3(BJ)": 4.15}, "positions_Å": "Hf1 9.66 10.46 9.35; Cl2 8.78 11.96 7.82; Cl3 10.16 11.91 11.11; Cl4 11.77 9.67 8.83; O5 8.43 9.42 10.66; C6 7.66 8.40 10.62; C7 6.99 8.10 11.96; F8 7.92 7.86 12.89; F9 6.26 9.14 12.35; F10 6.19 7.03 11.89; C11 7.43 7.60 9.52; C12 8.06 7.91 8.31; C13 7.81 7.05 7.07; F14 7.26 7.79 6.11; F15 7.00 6.02 7.33; F16 8.97 6.56 6.62; O17 8.85 8.87 8.13; H18 6.76 6.76 9.59"}, {"state": "HfCl₄", "formula": "HfCl₄", "bonded_neighbours_Å": {"Hf1": "Cl5 2.30, Cl4 2.30, Cl2 2.30, Cl3 2.30"}, "bader_charges_e": {"Hf1": 2.39, "Cl5": -0.6}}]}, "run_times": ["r²SCAN+rVV10 relaxation in our DFT code, with the learned potential PET-MAD choosing the steps, 25 runs (115 to 133 atoms): 49 to 299 s each on 16 vCPUs (AMD EPYC, AMD EPYC 9755, Intel Xeon 6975P-C, Intel Xeon Platinum 8375C).", "r²SCAN+rVV10 single point in our DFT code, with a search for lower electronic states, 25 runs (115 to 133 atoms): 109 to 427 s each on 16 vCPUs (AMD EPYC, AMD EPYC 9755).", "search for low forms with the learned potential PET-MAD and D3(BJ), 4 runs (115 to 133 atoms): 2,349 to 2,936 s each on 16 vCPUs (AMD EPYC, Intel Xeon).", "search for low forms with the learned potential PET-MAD and D3(BJ), 3 runs (115 to 120 atoms): 1,703 to 2,134 s each on 32 vCPUs (AMD EPYC, Intel Xeon).", "rev-vdW-DF2 single point in our DFT code, with a search for lower electronic states, 4 runs (115 to 133 atoms): 59 to 175 s each on 16 vCPUs (AMD EPYC, AMD EPYC 9755).", "RPBE single point in our DFT code, with a search for lower electronic states, 4 runs (115 to 133 atoms): 42 to 192 s each on 16 vCPUs (AMD EPYC, AMD EPYC 9755).", "HSE06-D3(BJ) single point in our DFT code, with a search for lower electronic states, 2 runs (120 to 133 atoms): 22 to 28 s each on one H100.", "ωB97M-V single point in our DFT code, with a search for lower electronic states, 2 runs (120 to 133 atoms): 75 to 77 s each on one H100.", "search for a molecule's low forms with the learned potential OrbMol-v2, 4 runs (2 to 18 atoms): 9 to 128 s each on 8 vCPUs (AMD EPYC, Intel Xeon).", "r²SCAN+rVV10 relaxation of a molecule in our DFT code, with the learned potential OrbMol-v2 choosing the steps, 5 runs (2 to 18 atoms): 13 to 158 s each on 16 vCPUs (AMD EPYC, Intel Xeon).", "r²SCAN+rVV10 single point of a molecule in our DFT code, with a search for lower electronic states, 3 runs (15 to 18 atoms): 29 to 141 s each on 16 vCPUs (AMD EPYC).", "rev-vdW-DF2 single point of a molecule in our DFT code, with a search for lower electronic states, 2 runs (15 to 18 atoms): 20 to 57 s each on 16 vCPUs (AMD EPYC, Intel Xeon).", "RPBE single point of a molecule in our DFT code, with a search for lower electronic states, 2 runs (15 to 18 atoms): 13 to 42 s each on 16 vCPUs (AMD EPYC).", "HSE06-D3(BJ) single point of a molecule in our DFT code, with a search for lower electronic states (15 atoms): 19 s on one H200.", "ωB97M-V single point of a molecule in our DFT code, with a search for lower electronic states, 2 runs (5 to 15 atoms): 16 to 22 s each on one H200.", "r²SCAN+rVV10 single point of a molecule in our DFT code, with a search for lower electronic states, 2 runs (2 to 5 atoms): 37 to 41 s each on 8 vCPUs (AMD EPYC).", "rev-vdW-DF2 single point of a molecule in our DFT code, with a search for lower electronic states, 2 runs (2 to 5 atoms): 21 to 23 s each on 8 vCPUs (AMD EPYC).", "RPBE single point of a molecule in our DFT code, with a search for lower electronic states, 2 runs (2 to 5 atoms): 9 to 12 s each on 8 vCPUs (AMD EPYC).", "HSE06-D3(BJ) single point of a molecule in our DFT code, with a search for lower electronic states (2 atoms): 17 s on 8 vCPUs (AMD EPYC).", "ωB97M-V single point of a molecule in our DFT code, with a search for lower electronic states (2 atoms): 60 s on 8 vCPUs (AMD EPYC).", "HSE06-D3(BJ) single point in our DFT code, with a search for lower electronic states (115 atoms): 23 s on one H200.", "ωB97M-V single point in our DFT code, with a search for lower electronic states (115 atoms): 60 s on one H200.", "HSE06-D3(BJ) single point of a molecule in our DFT code, with a search for lower electronic states, 2 runs (5 to 18 atoms): 12 to 20 s each on one H100.", "ωB97M-V single point of a molecule in our DFT code, with a search for lower electronic states (18 atoms): 23 s on one H100.", "HSE06-D3(BJ) single point in our DFT code, with a search for lower electronic states (115 atoms): 547 s on 16 vCPUs (AMD EPYC).", "ωB97M-V single point in our DFT code, with a search for lower electronic states (115 atoms): 2,744 s on 16 vCPUs (AMD EPYC)."]}